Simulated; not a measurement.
{"formula": "Y3Mg3PtCuGa", "space_group": "P-6", "property": "orbital make-up of the electronic states", "method": {"name": "r²SCAN, with Löwdin's projections of the states", "program": "our DFT code", "known_error": "In our tests on 61 crystals, our DFT code and VASP agreed within 0.05 eV on a centre and 1 point on a share nine times in ten, but another choice of orbitals often changes a share by 10 to 60% of itself, and typically moves a centre by 0.1 eV, or by 0.3 for an early metal's d and 0.7 for a metal's p."}, "notes": ["Our DFT code projects the states on free atoms' orbitals, made orthogonal by Löwdin's method, and our own script averages over energy, so counts and shares are approximate.", "A shell's centre is the mean energy of the middle 80% of its filled states, over all its element's atoms, and its marks are the means around their 10% and 90% points. Its count includes its share of the bonds, so a formally empty shell has one too.", "Energies are from the Fermi level, and states are counted down to −12 eV, or −17 for Y 4d, Ga 4s and Ga 4p. A shell may have gaps between its marks, so its centre is a mean and needn't be a level. Weight in a distant band can pull a mark far out, and the centre too.", "Densities of states are of both spins, and are converged to about 5%, except beside narrow peaks and in dips. Those at the Fermi level are averaged over about 0.1 eV, so beside a steep edge they take in its tail.", "The rest of the states lies in shells that aren't named, such as most elements' outer s, or in no orbital, as between the atoms. Most metals' empty p shells aren't projected on, so their neighbours' counts and shares take in part of that weight.", "The d shell of Y is wide enough to take in part of the neighbours' states, so its weight in the filled states and at the Fermi level can be too high.", "These states are calculated without spin–orbit coupling, which would split Pt 5d."], "structure": {"cell": {"a": 7.561, "c": 3.957}, "sites": [["Y", "3j", 0.319, 0.0729, 0], ["Mg", "3k", 0.0898, 0.6634, 0.5], ["Pt", "1b", 0, 0, 0.5], ["Cu", "1c", "1/3", "2/3", 0], ["Ga", "1f", "2/3", "1/3", 0.5]], "relaxed_in": "r²SCAN", "starting_structure": "a calculated one from the Open Quantum Materials Database"}, "values": {"filled_shells": {"Y 4d": {"electrons_per_atom": 2.2, "centre_eV": -1.89, "lower_mark_eV": -4.6, "upper_mark_eV": -0.2}, "Pt 5d": {"electrons_per_atom": 9.1, "centre_eV": -3.54, "lower_mark_eV": -4.0, "upper_mark_eV": -2.7}, "Cu 3d": {"electrons_per_atom": 9.8, "centre_eV": -3.09, "lower_mark_eV": -3.4, "upper_mark_eV": -2.8}, "Ga 4s": {"electrons_per_atom": 1.3, "centre_eV": -6.24, "lower_mark_eV": -7.3, "upper_mark_eV": -3.3}, "Ga 4p": {"electrons_per_atom": 2.9, "centre_eV": -1.65, "lower_mark_eV": -3.9, "upper_mark_eV": -0.4}}, "states_at_the_fermi_level_per_eV_per_atom": 0.82, "mean_states_per_eV_per_atom_in_ranges_from_the_fermi_level": {"−1.5 to 0 eV": 0.57, "−0.3 to 0 eV": 0.77, "0 to 0.3 eV": 0.62, "0 to 1.5 eV": 0.55}, "shares_at_the_fermi_level_percent": {"Y 4d": 56, "Ga 4p": 10, "Pt 5d": 2, "Cu 3d": 1, "the rest": 31}, "states_at_the_fermi_level_per_eV_per_atom_of_its_element": {"Y 4d": 1.39, "Pt 5d": 0.14, "Cu 3d": 0.086, "Ga 4s": 0.028, "Ga 4p": 0.73}}, "ground_state": {"method": "r²SCAN", "program": "our DFT code", "energy_above_hull_meV_per_atom": 15, "magnetic_order": "none"}, "notes_on_the_results": {"notes": ["Within 1.5 eV of the Fermi level the density of states, per eV and atom and averaged over about 0.1 eV, is highest (0.95) at +1.45 eV. Within 1.5 eV of the Fermi level it is lowest (0.28) at +0.85 eV."]}, "run_times": {"this_property": ["Our DFT code, r²SCAN single point with density of states (9 atoms, 324 k-points, 1,700-point k-mesh for the density of states): 32 s on 16 vCPUs (AMD EPYC)."]}}